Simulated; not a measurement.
{"formula": "Zr2Fe3Co", "space_group": "P6_3/mmc", "property": "Bader charges", "method": {"name": "r²SCAN, with Bader's analysis of the density", "program": "our DFT code", "known_error": "In our tests on over 100 crystals, our DFT code's and VASP's mean charges of an element differed by 0.01 e in the median, and by about 0.3 e at most, in perchlorates, where our DFT code's match a calculation with all the electrons."}, "notes": ["A Bader charge is not an oxidation state: in a salt it's usually smaller, and in an alloy it also counts how the atoms share the space.", "Our own script averages the atoms' charges, and gives any maximum of the density on a bond between two like atoms of a non-metal or metalloid to those atoms.", "Electrons between the atoms, as in an electride, count as an atom's unless the density has a maximum there.", "The remaining notes are on the crystal's structure and ground state.", "r²SCAN puts the magnetic metals Cr, Fe and Co too low in energy beside many of their compounds, so one that has been made can seem unstable, most of all where that element is among its competing phases.", "r²SCAN can give a metal moments that are too large, or that the real one lacks, and can choose the wrong order."], "values": {"mean_charges_e": {"Zr": 1.33, "Fe": -0.6, "Co": -0.87}, "mean_basin_volumes_Å3": {"Zr": 14.5, "Fe": 14.9, "Co": 15.3}}, "structure": {"cell": {"a": 5.028, "c": 8.134}, "sites": [["Zr", "4f", "1/3", "2/3", 0.0595], ["Fe", "6h", 0.8333, 0.6666, 0.25], ["Co", "2a", 0, 0, 0]], "relaxed_in": "r²SCAN", "starting_structure": "a calculated one from the Alexandria database"}, "ground_state": {"method": "r²SCAN", "program": "our DFT code", "energy_above_hull_meV_per_atom": 17, "magnetic_order": "ferrimagnetic"}, "run_times": {"this_property": ["Our DFT code, r²SCAN single point with Bader charges (12 atoms, 600 k-points, spin-polarised): 46 s on 16 vCPUs (Intel Xeon)."]}}